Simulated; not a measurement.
{"material": "amorphous Si₀.₈Zr₀.₂O₁.₄₅N₀.₃₆ on GaN", "family": "amorphous insulators on GaN and silicon carbide", "design": {"channel": "GaN", "host": "Si", "guest": "Zr", "share": 0.2, "nitrogen": 0.2}, "what": "one periodic stack of amorphous Si₀.₈Zr₀.₂O₁.₄₅N₀.₃₆ and GaN(0001), with two interfaces", "formula": "Ga120Zr9H18N138O72Si36", "method": "Quenched from the melt with the learned potential PET-MAD, and partly relaxed in r²SCAN with the channel's inner planes held. The barriers use this stack's line-up, HSE06 edges for the channel, and dielectric-dependent PBE0 edges for the vibrating glass. The channel is two mirrored halves, whose backs are capped with hydrogen and face each other across a gap.", "check_against_measurements": {"summary": "Barriers for holes were compared with 18 photoemission values from three groups, mostly of simple oxides on GaN. A change of insulator within one group's values was 0.63 eV off, against 1.03 eV for predicting no change, but among the metal oxides alone it was hardly better than predicting no change. Barriers for electrons failed the same check (1.6 eV off, no better than no change), and oxynitrides, the interface's own dipole and the other properties are unchecked.", "properties": {"barrier for holes": {"bar": "missed, with an error in a change of 0.63 eV, where 0.5 was allowed and predicting no change gives 1.03", "least_change_taken_as_resolved": "0.65 eV"}}, "failed": {"barrier for electrons": "an error in a change of 1.63 eV, against a bar of 0.50 and 1.60 for predicting no change"}}, "known_limit": "Against 12 measured cases on GaN and SiC, ten of this method's conduction edges were within about 0.8 eV, as often high as low. MgO's was about 3 eV too low, and that of an oxide of Al and Ti 1.5 eV too high. So a change in the barrier for electrons between insulators was no better than predicting none.", "caveats": ["By our own rule, a cell is partly crystallised if its cations' strongest Bragg peak is over half a perfect crystal's. Glassy ones have 0.15 to 0.4 of it, and some lie between.", "The hybrid's gaps of these glasses can miss those of real films by about 2 eV either way. Silica's is 9.9 eV against a measured 8.9 (Afanas'ev and Stesmans, 2000), and MgO's barriers on GaN are 2.3 eV for holes and 0.1 for electrons, against a measured 1.2 and 2.8 (Supardan and colleagues, 2019)."], "against_photoemission": "This very pair wasn't compared. In the check's SiO₂ on GaN, the barrier for holes is within 0.1 eV of the median of 2 series of measurements (whose values span 1.2 eV). Nitrogen moves the valence edge, and this design may miss by another amount.", "quench_ps": 13.8, "partly_crystallised": false, "strongest_bragg_peak_of_the_cations": 0.211, "barriers_ev": {"electrons": 3.059, "holes": 0.565}, "r2scan_gap_at_one_k_point_ev": 0.604, "largest_force_left_ev_angstrom": 0.49, "structure_from_learned_potential": {"lattice_angstrom": [[9.567, 5.524, 0.0], [-9.567, 5.524, 0.0], [0.0, 0.0, 48.407]], "sites_fractional": [["Ga", 0.9893, 0.4913, 0.5786], ["Ga", 0.1796, 0.8414, 0.5797], ["Ga", 0.0017, 1.0, 0.5761], ["Ga", 0.1782, 0.353, 0.579], ["Ga", 0.3268, 0.6669, 0.5821], ["Ga", 0.345, 0.1841, 0.5786], ["Ga", 0.4962, 0.4878, 0.576], ["Ga", 0.6575, 0.8193, 0.5812], ["Ga", 0.5081, 0.9971, 0.5828], ["Ga", 0.6665, 0.3234, 0.583], ["Ga", 0.8347, 0.6671, 0.5793], ["Ga", 0.8355, 0.1651, 0.5778], ["N", 0.1584, 0.6621, 0.5672], ["N", 0.3441, 0.0113, 0.5682], ["N", 0.169, 0.1745, 0.568], ["N", 0.3423, 0.5085, 0.5647], ["N", 0.4983, 0.8292, 0.5672], ["N", 0.5134, 0.3334, 0.5635], ["N", 0.6653, 0.6599, 0.5659], ["N", 0.8283, 0.9928, 0.5677], ["N", 0.6716, 0.1663, 0.5661], ["N", 0.8266, 0.4977, 0.5667], ["N", 0.0064, 0.8352, 0.5658], ["N", 0.004, 0.3312, 0.5656], ["Ga", 0.1657, 0.6658, 0.5264], ["Ga", 0.3359, 0.0019, 0.5268], ["Ga", 0.1679, 0.1686, 0.526], ["Ga", 0.3347, 0.502, 0.5251], ["Ga", 0.4996, 0.8328, 0.5269], ["Ga", 0.5028, 0.3334, 0.5246], ["Ga", 0.6668, 0.6661, 0.5258], ["Ga", 0.831, 0.9985, 0.526], ["Ga", 0.6663, 0.1674, 0.5262], ["Ga", 0.8308, 0.4988, 0.5265], ["Ga", 0.0008, 0.8322, 0.5256], ["Ga", 0.0006, 0.3332, 0.5254], ["N", 0.0, 0.5, 0.5127], ["N", 0.1667, 0.8333, 0.5127], ["N", 0.0, 0.0, 0.5127], ["N", 0.1667, 0.3333, 0.5127], ["N", 0.3333, 0.6667, 0.5127], ["N", 0.3333, 0.1667, 0.5127], ["N", 0.5, 0.5, 0.5127], ["N", 0.6667, 0.8333, 0.5127], ["N", 0.5, 0.0, 0.5127], ["N", 0.6667, 0.3333, 0.5127], ["N", 0.8333, 0.6667, 0.5127], ["N", 0.8333, 0.1667, 0.5127], ["Ga", 0.0, 0.5, 0.4723], ["Ga", 0.1667, 0.8333, 0.4723], ["Ga", 0.0, 0.0, 0.4723], ["Ga", 0.1667, 0.3333, 0.4723], ["Ga", 0.3333, 0.6667, 0.4723], ["Ga", 0.3333, 0.1667, 0.4723], ["Ga", 0.5, 0.5, 0.4723], ["Ga", 0.6667, 0.8333, 0.4723], ["Ga", 0.5, 0.0, 0.4723], ["Ga", 0.6667, 0.3333, 0.4723], ["Ga", 0.8333, 0.6667, 0.4723], ["Ga", 0.8333, 0.1667, 0.4723], ["N", 0.1667, 0.6667, 0.4591], ["N", 0.3333, 1.0, 0.4591], ["N", 0.1667, 0.1667, 0.4591], ["N", 0.3333, 0.5, 0.4591], ["N", 0.5, 0.8333, 0.4591], ["N", 0.5, 0.3333, 0.4591], ["N", 0.6667, 0.6667, 0.4591], ["N", 0.8333, 1.0, 0.4591], ["N", 0.6667, 0.1667, 0.4591], ["N", 0.8333, 0.5, 0.4591], ["N", 0.0, 0.8333, 0.4591], ["N", 1.0, 0.3333, 0.4591], ["Ga", 0.1667, 0.6667, 0.4187], ["Ga", 0.3333, 1.0, 0.4187], ["Ga", 0.1667, 0.1667, 0.4187], ["Ga", 0.3333, 0.5, 0.4187], ["Ga", 0.5, 0.8333, 0.4187], ["Ga", 0.5, 0.3333, 0.4187], ["Ga", 0.6667, 0.6667, 0.4187], ["Ga", 0.8333, 1.0, 0.4187], ["Ga", 0.6667, 0.1667, 0.4187], ["Ga", 0.8333, 0.5, 0.4187], ["Ga", 0.0, 0.8333, 0.4187], ["Ga", 1.0, 0.3333, 0.4187], ["N", 0.0, 0.5, 0.4054], ["N", 0.1667, 0.8333, 0.4054], ["N", 0.0, 0.0, 0.4054], ["N", 0.1667, 0.3333, 0.4054], ["N", 0.3333, 0.6667, 0.4054], ["N", 0.3333, 0.1667, 0.4054], ["N", 0.5, 0.5, 0.4054], ["N", 0.6667, 0.8333, 0.4054], ["N", 0.5, 0.0, 0.4054], ["N", 0.6667, 0.3333, 0.4054], ["N", 0.8333, 0.6667, 0.4054], ["N", 0.8333, 0.1667, 0.4054], ["Ga", 0.0, 0.5, 0.365], ["Ga", 0.1667, 0.8333, 0.365], ["Ga", 0.0, 0.0, 0.365], ["Ga", 0.1667, 0.3333, 0.365], ["Ga", 0.3333, 0.6667, 0.365], ["Ga", 0.3333, 0.1667, 0.365], ["Ga", 0.5, 0.5, 0.365], ["Ga", 0.6667, 0.8333, 0.365], ["Ga", 0.5, 0.0, 0.365], ["Ga", 0.6667, 0.3333, 0.365], ["Ga", 0.8333, 0.6667, 0.365], ["Ga", 0.8333, 0.1667, 0.365], ["N", 0.1667, 0.6667, 0.3518], ["N", 0.3333, 1.0, 0.3518], ["N", 0.1667, 0.1667, 0.3518], ["N", 0.3333, 0.5, 0.3518], ["N", 0.5, 0.8333, 0.3518], ["N", 0.5, 0.3333, 0.3518], ["N", 0.6667, 0.6667, 0.3518], ["N", 0.8333, 1.0, 0.3518], ["N", 0.6667, 0.1667, 0.3518], ["N", 0.8333, 0.5, 0.3518], ["N", 0.0, 0.8333, 0.3518], ["N", 1.0, 0.3333, 0.3518], ["H", 0.3333, 1.0, 0.3307], ["H", 0.1667, 0.1667, 0.3307], ["H", 0.3333, 0.5, 0.3307], ["H", 0.5, 0.8333, 0.3307], ["H", 0.6667, 0.6667, 0.3307], ["H", 0.6667, 0.1667, 0.3307], ["H", 0.8333, 0.5, 0.3307], ["H", 0.0, 0.8333, 0.3307], ["H", 1.0, 0.3333, 0.3307], ["Ga", 0.0005, 0.5022, 0.001], ["Ga", 0.1599, 0.8309, 0.0023], ["Ga", 0.9976, 0.0001, 0.9986], ["Ga", 0.1628, 0.3341, 0.0005], ["Ga", 0.3329, 0.673, 0.0008], ["Ga", 0.3291, 0.1618, 0.998], ["Ga", 0.501, 0.5019, 0.006], ["Ga", 0.6656, 0.8324, 0.9985], ["Ga", 0.4915, 0.9919, 0.9987], ["Ga", 0.6707, 0.3374, 0.9993], ["Ga", 0.8347, 0.6685, 0.9983], ["Ga", 0.8297, 0.1647, 0.0067], ["N", 0.1657, 0.6663, 0.015], ["N", 0.3303, 0.0011, 0.0133], ["N", 0.1663, 0.1673, 0.0118], ["N", 0.3321, 0.5021, 0.0126], ["N", 0.5019, 0.834, 0.0136], ["N", 0.497, 0.33, 0.0114], ["N", 0.6676, 0.6646, 0.014], ["N", 0.8348, 0.0016, 0.014], ["N", 0.66, 0.1635, 0.012], ["N", 0.8333, 0.5022, 0.0136], ["N", 0.9967, 0.8365, 0.0139], ["N", 0.997, 0.3333, 0.014], ["Ga", 0.1667, 0.6668, 0.0545], ["Ga", 0.3329, 0.0002, 0.0535], ["Ga", 0.1663, 0.1655, 0.0529], ["Ga", 0.3324, 0.5009, 0.0542], ["Ga", 0.501, 0.8338, 0.0535], ["Ga", 0.4993, 0.3312, 0.0537], ["Ga", 0.669, 0.6682, 0.0542], ["Ga", 0.8339, 0.9984, 0.0542], ["Ga", 0.664, 0.1657, 0.0539], ["Ga", 0.8337, 0.5014, 0.0535], ["Ga", 0.9992, 0.8337, 0.0537], ["Ga", 0.0007, 0.3347, 0.0547], ["N", 0.0, 0.5, 0.0669], ["N", 0.1667, 0.8333, 0.0669], ["N", 0.0, 0.0, 0.0669], ["N", 0.1667, 0.3333, 0.0669], ["N", 0.3333, 0.6667, 0.0669], ["N", 0.3333, 0.1667, 0.0669], ["N", 0.5, 0.5, 0.0669], ["N", 0.6667, 0.8333, 0.0669], ["N", 0.5, 0.0, 0.0669], ["N", 0.6667, 0.3333, 0.0669], ["N", 0.8333, 0.6667, 0.0669], ["N", 0.8333, 0.1667, 0.0669], ["Ga", 0.0, 0.5, 0.1073], ["Ga", 0.1667, 0.8333, 0.1073], ["Ga", 0.0, 0.0, 0.1073], ["Ga", 0.1667, 0.3333, 0.1073], ["Ga", 0.3333, 0.6667, 0.1073], ["Ga", 0.3333, 0.1667, 0.1073], ["Ga", 0.5, 0.5, 0.1073], ["Ga", 0.6667, 0.8333, 0.1073], ["Ga", 0.5, 0.0, 0.1073], ["Ga", 0.6667, 0.3333, 0.1073], ["Ga", 0.8333, 0.6667, 0.1073], ["Ga", 0.8333, 0.1667, 0.1073], ["N", 0.1667, 0.6667, 0.1205], ["N", 0.3333, 1.0, 0.1205], ["N", 0.1667, 0.1667, 0.1205], ["N", 0.3333, 0.5, 0.1205], ["N", 0.5, 0.8333, 0.1205], ["N", 0.5, 0.3333, 0.1205], ["N", 0.6667, 0.6667, 0.1205], ["N", 0.8333, 1.0, 0.1205], ["N", 0.6667, 0.1667, 0.1205], ["N", 0.8333, 0.5, 0.1205], ["N", 0.0, 0.8333, 0.1205], ["N", 1.0, 0.3333, 0.1205], ["Ga", 0.1667, 0.6667, 0.161], ["Ga", 0.3333, 1.0, 0.161], ["Ga", 0.1667, 0.1667, 0.161], ["Ga", 0.3333, 0.5, 0.161], ["Ga", 0.5, 0.8333, 0.161], ["Ga", 0.5, 0.3333, 0.161], ["Ga", 0.6667, 0.6667, 0.161], ["Ga", 0.8333, 1.0, 0.161], ["Ga", 0.6667, 0.1667, 0.161], ["Ga", 0.8333, 0.5, 0.161], ["Ga", 0.0, 0.8333, 0.161], ["Ga", 1.0, 0.3333, 0.161], ["N", 0.0, 0.5, 0.1742], ["N", 0.1667, 0.8333, 0.1742], ["N", 0.0, 0.0, 0.1742], ["N", 0.1667, 0.3333, 0.1742], ["N", 0.3333, 0.6667, 0.1742], ["N", 0.3333, 0.1667, 0.1742], ["N", 0.5, 0.5, 0.1742], ["N", 0.6667, 0.8333, 0.1742], ["N", 0.5, 0.0, 0.1742], ["N", 0.6667, 0.3333, 0.1742], ["N", 0.8333, 0.6667, 0.1742], ["N", 0.8333, 0.1667, 0.1742], ["Ga", 0.0, 0.5, 0.2146], ["Ga", 0.1667, 0.8333, 0.2146], ["Ga", 0.0, 0.0, 0.2146], ["Ga", 0.1667, 0.3333, 0.2146], ["Ga", 0.3333, 0.6667, 0.2146], ["Ga", 0.3333, 0.1667, 0.2146], ["Ga", 0.5, 0.5, 0.2146], ["Ga", 0.6667, 0.8333, 0.2146], ["Ga", 0.5, 0.0, 0.2146], ["Ga", 0.6667, 0.3333, 0.2146], ["Ga", 0.8333, 0.6667, 0.2146], ["Ga", 0.8333, 0.1667, 0.2146], ["N", 0.1667, 0.6667, 0.2278], ["N", 0.3333, 1.0, 0.2278], ["N", 0.1667, 0.1667, 0.2278], ["N", 0.3333, 0.5, 0.2278], ["N", 0.5, 0.8333, 0.2278], ["N", 0.5, 0.3333, 0.2278], ["N", 0.6667, 0.6667, 0.2278], ["N", 0.8333, 1.0, 0.2278], ["N", 0.6667, 0.1667, 0.2278], ["N", 0.8333, 0.5, 0.2278], ["N", 0.0, 0.8333, 0.2278], ["N", 1.0, 0.3333, 0.2278], ["H", 0.3333, 1.0, 0.2489], ["H", 0.1667, 0.1667, 0.2489], ["H", 0.3333, 0.5, 0.2489], ["H", 0.5, 0.8333, 0.2489], ["H", 0.6667, 0.6667, 0.2489], ["H", 0.6667, 0.1667, 0.2489], ["H", 0.8333, 0.5, 0.2489], ["H", 0.0, 0.8333, 0.2489], ["H", 1.0, 0.3333, 0.2489], ["N", 0.5574, 0.9937, 0.7689], ["N", 0.1896, 0.704, 0.9213], ["O", 0.5512, 0.8005, 0.8574], ["N", 0.2701, 0.1523, 0.9055], ["O", 0.3999, 0.2746, 0.6587], ["O", 0.1432, 0.2031, 0.6446], ["O", 0.7316, 0.0319, 0.8164], ["Si", 0.9849, 0.0983, 0.6373], ["Si", 0.3686, 0.5648, 0.8037], ["N", 0.6184, 0.2644, 0.7489], ["Si", 0.8425, 0.8395, 0.9502], ["O", 0.1541, 0.9331, 0.8323], ["Si", 0.6661, 0.354, 0.9306], ["O", 0.9546, 0.7232, 0.8041], ["N", 0.3594, 0.654, 0.7722], ["N", 0.5716, 0.2491, 0.6209], ["Si", 0.2126, 0.0659, 0.7683], ["O", 0.6282, 0.3156, 0.6925], ["O", 0.9903, 0.0415, 0.8133], ["Zr", 0.5443, 0.0931, 0.849], ["Si", 0.8442, 0.9948, 0.8288], ["Si", 0.7767, 0.3388, 0.6837], ["Si", 0.2262, 0.5195, 0.6441], ["Si", 0.0125, 0.5604, 0.6644], ["O", 0.6161, 0.0362, 0.6154], ["O", 0.1044, 0.6905, 0.8422], ["O", 0.421, 0.3888, 0.8734], ["Zr", 0.882, 0.3833, 0.7513], ["N", 0.6992, 0.8316, 0.9624], ["O", 0.8854, 0.9139, 0.71], ["O", 0.3875, 0.336, 0.6069], ["O", 0.258, 0.8893, 0.6689], ["N", 0.9999, 0.8564, 0.6645], ["O", 0.9335, 0.1921, 0.6198], ["Si", 0.2429, 0.4847, 0.7607], ["Zr", 0.2462, 0.5391, 0.9316], ["Si", 0.3659, 0.1182, 0.9282], ["Zr", 0.9077, 0.3073, 0.8881], ["Si", 0.6897, 0.1006, 0.7918], ["O", 0.8327, 0.8332, 0.9168], ["O", 0.5111, 0.0324, 0.665], ["O", 0.6274, 0.4744, 0.9245], ["O", 0.943, 0.5829, 0.7612], ["Si", 0.9988, 0.8379, 0.6293], ["N", 0.6941, 0.6674, 0.8733], ["Si", 0.9691, 0.8744, 0.7329], ["Si", 0.5216, 0.1369, 0.772], ["O", 0.9725, 0.9172, 0.8733], ["Si", 0.9107, 0.3161, 0.636], ["N", 0.8685, 0.7017, 0.96], ["N", 0.1714, 0.1628, 0.855], ["O", 0.9883, 0.9825, 0.6166], ["O", 0.302, 0.9503, 0.9229], ["Si", 0.4277, 0.758, 0.8796], ["Zr", 0.3678, 0.8333, 0.7596], ["Si", 0.8654, 0.8788, 0.6773], ["O", 0.2219, 0.5019, 0.6103], ["O", 0.0995, 0.8829, 0.7144], ["O", 0.3185, 0.6925, 0.9629], ["O", 0.5323, 0.2019, 0.9227], ["Zr", 0.5184, 0.5353, 0.9012], ["N", 0.0593, 0.9125, 0.7636], ["O", 0.1513, 0.8061, 0.9646], ["O", 0.0698, 0.6726, 0.6386], ["Si", 0.1423, 0.0728, 0.8248], ["O", 0.7103, 0.1933, 0.8703], ["Si", 0.4064, 0.9739, 0.6915], ["O", 0.2865, 0.4406, 0.732], ["O", 0.4167, 0.1578, 0.8591], ["O", 0.2908, 0.6829, 0.6527], ["Si", 0.2415, 0.7881, 0.6373], ["O", 0.011, 0.4275, 0.8566], ["Si", 0.2909, 0.3017, 0.7252], ["O", 0.2437, 0.1386, 0.7986], ["O", 0.7016, 0.3528, 0.9627], ["Si", 0.1481, 0.5677, 0.8464], ["Si", 0.4963, 0.3425, 0.6315], ["Si", 0.8536, 0.7703, 0.8883], ["O", 0.0157, 0.1603, 0.9025], ["O", 0.1531, 0.3406, 0.963], ["O", 0.8922, 0.0876, 0.8576], ["O", 0.3134, 0.4579, 0.6594], ["O", 0.2114, 0.2432, 0.6958], ["O", 0.768, 0.8295, 0.8298], ["Si", 0.0195, 0.0821, 0.8743], ["Si", 0.6103, 0.1345, 0.6396], ["O", 0.2067, 0.1717, 0.7461], ["Zr", 0.1615, 0.2094, 0.9348], ["O", 0.4082, 0.9005, 0.8758], ["O", 0.8425, 0.73, 0.7465], ["O", 0.3527, 0.0515, 0.7636], ["O", 0.4521, 0.3458, 0.7227], ["Si", 0.6238, 0.7082, 0.8442], ["O", 0.8809, 0.0183, 0.6623], ["N", 0.5807, 0.158, 0.8067], ["O", 0.8272, 0.2218, 0.7771], ["O", 0.8134, 0.395, 0.914], ["O", 0.3129, 0.1574, 0.9579], ["O", 0.0151, 0.5086, 0.9636], ["O", 0.7256, 0.7434, 0.6659], ["O", 0.3828, 0.8616, 0.715], ["O", 0.4358, 0.9575, 0.9626], ["Si", 0.2698, 0.2969, 0.6656], ["O", 0.2234, 0.8068, 0.7922], ["O", 0.0812, 0.4393, 0.7563], ["O", 0.3296, 0.8176, 0.609], ["N", 0.8468, 0.7075, 0.6178], ["O", 0.8469, 0.4895, 0.6672], ["O", 0.2544, 0.6497, 0.872], ["O", 0.2795, 0.413, 0.7869], ["O", 0.992, 0.9996, 0.9589], ["Si", 0.3261, 0.2217, 0.8733], ["O", 0.1586, 0.8892, 0.6181], ["Si", 0.53, 0.2556, 0.7197], ["Si", 0.6947, 0.6781, 0.6342], ["Si", 0.2932, 0.8283, 0.9486], ["Zr", 0.1889, 0.8058, 0.8885], ["O", 0.6216, 0.7497, 0.6169], ["N", 0.4348, 0.6694, 0.9071], ["Si", 0.1143, 0.7896, 0.8157], ["Zr", 0.9714, 0.6183, 0.9388], ["O", 0.0682, 0.4151, 0.9125], ["O", 0.0721, 0.662, 0.6911], ["O", 0.8858, 0.3913, 0.61], ["O", 0.3246, 0.4064, 0.9248], ["O", 0.4079, 0.1023, 0.7074], ["N", 0.7687, 0.2306, 0.6567], ["N", 0.0529, 0.4342, 0.6553], ["O", 0.867, 0.347, 0.7103], ["Si", 0.1008, 0.8191, 0.6853], ["N", 0.5073, 0.6002, 0.8218], ["Si", 0.947, 0.7244, 0.7707], ["O", 0.2344, 0.556, 0.8219], ["O", 0.9658, 0.7114, 0.8964], ["O", 0.5979, 0.5095, 0.6355]]}, "structure_after_r2scan": {"lattice_angstrom": [[9.567, 5.524, 0.0], [-9.567, 5.524, 0.0], [0.0, 0.0, 48.407]], "sites_fractional": [["Ga", 0.989, 0.491, 0.5787], ["Ga", 0.1805, 0.8417, 0.5801], ["Ga", 0.0023, 0.0006, 0.5763], ["Ga", 0.1786, 0.3537, 0.5793], ["Ga", 0.326, 0.667, 0.5824], ["Ga", 0.346, 0.1853, 0.5788], ["Ga", 0.4967, 0.4894, 0.5764], ["Ga", 0.657, 0.8187, 0.5812], ["Ga", 0.5081, 0.9973, 0.5828], ["Ga", 0.6663, 0.3233, 0.5832], ["Ga", 0.8352, 0.6683, 0.5794], ["Ga", 0.8357, 0.1655, 0.5783], ["N", 0.1582, 0.6621, 0.5672], ["N", 0.3443, 0.0121, 0.5682], ["N", 0.1697, 0.1752, 0.568], ["N", 0.3422, 0.509, 0.5648], ["N", 0.4981, 0.8292, 0.5673], ["N", 0.5135, 0.3344, 0.5635], ["N", 0.6658, 0.6604, 0.5657], ["N", 0.8287, 0.9931, 0.5678], ["N", 0.6724, 0.1671, 0.5661], ["N", 0.8269, 0.4984, 0.5667], ["N", 0.0074, 0.8364, 0.5659], ["N", 0.0042, 0.3315, 0.5657], ["Ga", 0.1655, 0.6657, 0.5266], ["Ga", 0.336, 0.0021, 0.527], ["Ga", 0.1679, 0.1689, 0.5262], ["Ga", 0.3348, 0.5022, 0.5253], ["Ga", 0.4994, 0.8327, 0.527], ["Ga", 0.5029, 0.3337, 0.5247], ["Ga", 0.6667, 0.6659, 0.5259], ["Ga", 0.8309, 0.9984, 0.5263], ["Ga", 0.6665, 0.1676, 0.5264], ["Ga", 0.8306, 0.499, 0.5266], ["Ga", 0.0009, 0.8323, 0.5258], ["Ga", 0.0006, 0.3333, 0.5256], ["N", 0.0, 0.5, 0.5127], ["N", 0.1667, 0.8333, 0.5127], ["N", 0.0, 0.0, 0.5127], ["N", 0.1667, 0.3333, 0.5127], ["N", 0.3333, 0.6667, 0.5127], ["N", 0.3333, 0.1667, 0.5127], ["N", 0.5, 0.5, 0.5127], ["N", 0.6667, 0.8333, 0.5127], ["N", 0.5, 0.0, 0.5127], ["N", 0.6667, 0.3333, 0.5127], ["N", 0.8333, 0.6667, 0.5127], ["N", 0.8333, 0.1667, 0.5127], ["Ga", 0.0, 0.5, 0.4723], ["Ga", 0.1667, 0.8333, 0.4723], ["Ga", 0.0, 0.0, 0.4723], ["Ga", 0.1667, 0.3333, 0.4723], ["Ga", 0.3333, 0.6667, 0.4723], ["Ga", 0.3333, 0.1667, 0.4723], ["Ga", 0.5, 0.5, 0.4723], ["Ga", 0.6667, 0.8333, 0.4723], ["Ga", 0.5, 0.0, 0.4723], ["Ga", 0.6667, 0.3333, 0.4723], ["Ga", 0.8333, 0.6667, 0.4723], ["Ga", 0.8333, 0.1667, 0.4723], ["N", 0.1667, 0.6667, 0.4591], ["N", 0.3333, 1.0, 0.4591], ["N", 0.1667, 0.1667, 0.4591], ["N", 0.3333, 0.5, 0.4591], ["N", 0.5, 0.8333, 0.4591], ["N", 0.5, 0.3333, 0.4591], ["N", 0.6667, 0.6667, 0.4591], ["N", 0.8333, 1.0, 0.4591], ["N", 0.6667, 0.1667, 0.4591], ["N", 0.8333, 0.5, 0.4591], ["N", 0.0, 0.8333, 0.4591], ["N", 1.0, 0.3333, 0.4591], ["Ga", 0.1667, 0.6667, 0.4187], ["Ga", 0.3333, 1.0, 0.4187], ["Ga", 0.1667, 0.1667, 0.4187], ["Ga", 0.3333, 0.5, 0.4187], ["Ga", 0.5, 0.8333, 0.4187], ["Ga", 0.5, 0.3333, 0.4187], ["Ga", 0.6667, 0.6667, 0.4187], ["Ga", 0.8333, 1.0, 0.4187], ["Ga", 0.6667, 0.1667, 0.4187], ["Ga", 0.8333, 0.5, 0.4187], ["Ga", 0.0, 0.8333, 0.4187], ["Ga", 1.0, 0.3333, 0.4187], ["N", 0.0, 0.5, 0.4054], ["N", 0.1667, 0.8333, 0.4054], ["N", 0.0, 0.0, 0.4054], ["N", 0.1667, 0.3333, 0.4054], ["N", 0.3333, 0.6667, 0.4054], ["N", 0.3333, 0.1667, 0.4054], ["N", 0.5, 0.5, 0.4054], ["N", 0.6667, 0.8333, 0.4054], ["N", 0.5, 0.0, 0.4054], ["N", 0.6667, 0.3333, 0.4054], ["N", 0.8333, 0.6667, 0.4054], ["N", 0.8333, 0.1667, 0.4054], ["Ga", 0.0, 0.5, 0.365], ["Ga", 0.1667, 0.8333, 0.365], ["Ga", 0.0, 0.0, 0.365], ["Ga", 0.1667, 0.3333, 0.365], ["Ga", 0.3333, 0.6667, 0.365], ["Ga", 0.3333, 0.1667, 0.365], ["Ga", 0.5, 0.5, 0.365], ["Ga", 0.6667, 0.8333, 0.365], ["Ga", 0.5, 0.0, 0.365], ["Ga", 0.6667, 0.3333, 0.365], ["Ga", 0.8333, 0.6667, 0.365], ["Ga", 0.8333, 0.1667, 0.365], ["N", 0.1667, 0.6667, 0.3518], ["N", 0.3333, 1.0, 0.3518], ["N", 0.1667, 0.1667, 0.3518], ["N", 0.3333, 0.5, 0.3518], ["N", 0.5, 0.8333, 0.3518], ["N", 0.5, 0.3333, 0.3518], ["N", 0.6667, 0.6667, 0.3518], ["N", 0.8333, 1.0, 0.3518], ["N", 0.6667, 0.1667, 0.3518], ["N", 0.8333, 0.5, 0.3518], ["N", 0.0, 0.8333, 0.3518], ["N", 1.0, 0.3333, 0.3518], ["H", 0.3333, 1.0, 0.3307], ["H", 0.1667, 0.1667, 0.3307], ["H", 0.3333, 0.5, 0.3307], ["H", 0.5, 0.8333, 0.3307], ["H", 0.6667, 0.6667, 0.3307], ["H", 0.6667, 0.1667, 0.3307], ["H", 0.8333, 0.5, 0.3307], ["H", 0.0, 0.8333, 0.3307], ["H", 1.0, 0.3333, 0.3307], ["Ga", 0.0007, 0.5017, 0.9997], ["Ga", 0.161, 0.8304, 0.0018], ["Ga", 0.9977, 0.9984, 0.9984], ["Ga", 0.1632, 0.3331, 0.9994], ["Ga", 0.3332, 0.6713, 0.9998], ["Ga", 0.3303, 0.1606, 0.9975], ["Ga", 0.5012, 0.5014, 0.0055], ["Ga", 0.6668, 0.8328, 0.9977], ["Ga", 0.492, 0.9894, 0.9988], ["Ga", 0.6706, 0.3366, 0.9999], ["Ga", 0.8347, 0.6683, 0.9982], ["Ga", 0.8308, 0.1633, 0.0056], ["N", 0.1661, 0.6652, 0.0145], ["N", 0.3311, 0.0003, 0.0133], ["N", 0.1675, 0.1669, 0.0115], ["N", 0.332, 0.5009, 0.0124], ["N", 0.5015, 0.8311, 0.0136], ["N", 0.4968, 0.3294, 0.0117], ["N", 0.6678, 0.6643, 0.0139], ["N", 0.8366, 0.0017, 0.0143], ["N", 0.6609, 0.1622, 0.012], ["N", 0.8345, 0.5019, 0.0135], ["N", 0.9983, 0.8359, 0.014], ["N", 0.9976, 0.333, 0.0135], ["Ga", 0.1665, 0.6666, 0.0539], ["Ga", 0.3328, 0.0001, 0.0533], ["Ga", 0.1663, 0.1656, 0.0525], ["Ga", 0.332, 0.5008, 0.0537], ["Ga", 0.5007, 0.8331, 0.0532], ["Ga", 0.499, 0.3312, 0.0535], ["Ga", 0.669, 0.6682, 0.0538], ["Ga", 0.8341, 0.9988, 0.054], ["Ga", 0.6643, 0.1654, 0.0536], ["Ga", 0.8343, 0.5018, 0.0532], ["Ga", 0.9995, 0.8338, 0.0535], ["Ga", 0.0005, 0.3347, 0.054], ["N", 0.0, 0.5, 0.0669], ["N", 0.1667, 0.8333, 0.0669], ["N", 0.0, 0.0, 0.0669], ["N", 0.1667, 0.3333, 0.0669], ["N", 0.3333, 0.6667, 0.0669], ["N", 0.3333, 0.1667, 0.0669], ["N", 0.5, 0.5, 0.0669], ["N", 0.6667, 0.8333, 0.0669], ["N", 0.5, 0.0, 0.0669], ["N", 0.6667, 0.3333, 0.0669], ["N", 0.8333, 0.6667, 0.0669], ["N", 0.8333, 0.1667, 0.0669], ["Ga", 0.0, 0.5, 0.1073], ["Ga", 0.1667, 0.8333, 0.1073], ["Ga", 0.0, 0.0, 0.1073], ["Ga", 0.1667, 0.3333, 0.1073], ["Ga", 0.3333, 0.6667, 0.1073], ["Ga", 0.3333, 0.1667, 0.1073], ["Ga", 0.5, 0.5, 0.1073], ["Ga", 0.6667, 0.8333, 0.1073], ["Ga", 0.5, 0.0, 0.1073], ["Ga", 0.6667, 0.3333, 0.1073], ["Ga", 0.8333, 0.6667, 0.1073], ["Ga", 0.8333, 0.1667, 0.1073], ["N", 0.1667, 0.6667, 0.1205], ["N", 0.3333, 1.0, 0.1205], ["N", 0.1667, 0.1667, 0.1205], ["N", 0.3333, 0.5, 0.1205], ["N", 0.5, 0.8333, 0.1205], ["N", 0.5, 0.3333, 0.1205], ["N", 0.6667, 0.6667, 0.1205], ["N", 0.8333, 1.0, 0.1205], ["N", 0.6667, 0.1667, 0.1205], ["N", 0.8333, 0.5, 0.1205], ["N", 0.0, 0.8333, 0.1205], ["N", 1.0, 0.3333, 0.1205], ["Ga", 0.1667, 0.6667, 0.161], ["Ga", 0.3333, 1.0, 0.161], ["Ga", 0.1667, 0.1667, 0.161], ["Ga", 0.3333, 0.5, 0.161], ["Ga", 0.5, 0.8333, 0.161], ["Ga", 0.5, 0.3333, 0.161], ["Ga", 0.6667, 0.6667, 0.161], ["Ga", 0.8333, 1.0, 0.161], ["Ga", 0.6667, 0.1667, 0.161], ["Ga", 0.8333, 0.5, 0.161], ["Ga", 0.0, 0.8333, 0.161], ["Ga", 1.0, 0.3333, 0.161], ["N", 0.0, 0.5, 0.1742], ["N", 0.1667, 0.8333, 0.1742], ["N", 0.0, 0.0, 0.1742], ["N", 0.1667, 0.3333, 0.1742], ["N", 0.3333, 0.6667, 0.1742], ["N", 0.3333, 0.1667, 0.1742], ["N", 0.5, 0.5, 0.1742], ["N", 0.6667, 0.8333, 0.1742], ["N", 0.5, 0.0, 0.1742], ["N", 0.6667, 0.3333, 0.1742], ["N", 0.8333, 0.6667, 0.1742], ["N", 0.8333, 0.1667, 0.1742], ["Ga", 0.0, 0.5, 0.2146], ["Ga", 0.1667, 0.8333, 0.2146], ["Ga", 0.0, 0.0, 0.2146], ["Ga", 0.1667, 0.3333, 0.2146], ["Ga", 0.3333, 0.6667, 0.2146], ["Ga", 0.3333, 0.1667, 0.2146], ["Ga", 0.5, 0.5, 0.2146], ["Ga", 0.6667, 0.8333, 0.2146], ["Ga", 0.5, 0.0, 0.2146], ["Ga", 0.6667, 0.3333, 0.2146], ["Ga", 0.8333, 0.6667, 0.2146], ["Ga", 0.8333, 0.1667, 0.2146], ["N", 0.1667, 0.6667, 0.2278], ["N", 0.3333, 1.0, 0.2278], ["N", 0.1667, 0.1667, 0.2278], ["N", 0.3333, 0.5, 0.2278], ["N", 0.5, 0.8333, 0.2278], ["N", 0.5, 0.3333, 0.2278], ["N", 0.6667, 0.6667, 0.2278], ["N", 0.8333, 1.0, 0.2278], ["N", 0.6667, 0.1667, 0.2278], ["N", 0.8333, 0.5, 0.2278], ["N", 0.0, 0.8333, 0.2278], ["N", 1.0, 0.3333, 0.2278], ["H", 0.3333, 1.0, 0.2489], ["H", 0.1667, 0.1667, 0.2489], ["H", 0.3333, 0.5, 0.2489], ["H", 0.5, 0.8333, 0.2489], ["H", 0.6667, 0.6667, 0.2489], ["H", 0.6667, 0.1667, 0.2489], ["H", 0.8333, 0.5, 0.2489], ["H", 0.0, 0.8333, 0.2489], ["H", 1.0, 0.3333, 0.2489], ["N", 0.5456, 0.9875, 0.7697], ["N", 0.1851, 0.7005, 0.9207], ["O", 0.5445, 0.7928, 0.8576], ["N", 0.2685, 0.1374, 0.905], ["O", 0.3971, 0.275, 0.6584], ["O", 0.1439, 0.2095, 0.6433], ["O", 0.7139, 0.0329, 0.8194], ["Si", 0.9851, 0.1016, 0.6373], ["Si", 0.3646, 0.5634, 0.8036], ["N", 0.6111, 0.2562, 0.7481], ["Si", 0.8385, 0.84, 0.95], ["O", 0.1345, 0.9363, 0.828], ["Si", 0.6557, 0.3621, 0.9321], ["O", 0.9437, 0.7099, 0.8033], ["N", 0.352, 0.6498, 0.7719], ["N", 0.5673, 0.2472, 0.6205], ["Si", 0.2022, 0.0649, 0.7679], ["O", 0.6232, 0.3151, 0.6922], ["O", 0.9765, 0.0548, 0.8129], ["Zr", 0.5379, 0.0841, 0.8477], ["Si", 0.8325, 0.9972, 0.83], ["Si", 0.7719, 0.3377, 0.6838], ["Si", 0.2245, 0.5205, 0.6442], ["Si", 0.0097, 0.5595, 0.6646], ["O", 0.6161, 0.0371, 0.6151], ["O", 0.1173, 0.7125, 0.8416], ["O", 0.4238, 0.3716, 0.8722], ["Zr", 0.8729, 0.373, 0.7515], ["N", 0.7012, 0.8443, 0.9618], ["O", 0.8832, 0.9145, 0.7102], ["O", 0.3897, 0.341, 0.6068], ["O", 0.2547, 0.8887, 0.6686], ["N", 0.9991, 0.8583, 0.6648], ["O", 0.9293, 0.1914, 0.6197], ["Si", 0.2349, 0.4797, 0.761], ["Zr", 0.23, 0.523, 0.9298], ["Si", 0.3694, 0.1136, 0.9279], ["Zr", 0.8868, 0.3392, 0.8858], ["Si", 0.6772, 0.0954, 0.7924], ["O", 0.8318, 0.8294, 0.9166], ["O", 0.5081, 0.03, 0.6644], ["O", 0.6005, 0.4707, 0.928], ["O", 0.9324, 0.5726, 0.7603], ["Si", 0.9976, 0.8399, 0.6297], ["N", 0.6895, 0.6615, 0.8729], ["Si", 0.9638, 0.8708, 0.733], ["Si", 0.5114, 0.1331, 0.7718], ["O", 0.965, 0.9095, 0.8719], ["Si", 0.9078, 0.3164, 0.6361], ["N", 0.8643, 0.7013, 0.9602], ["N", 0.1623, 0.159, 0.8549], ["O", 0.9888, 0.9849, 0.6168], ["O", 0.3115, 0.9466, 0.9234], ["Si", 0.42, 0.7498, 0.8794], ["Zr", 0.3596, 0.8266, 0.759], ["Si", 0.8649, 0.8817, 0.6775], ["O", 0.2211, 0.5027, 0.6103], ["O", 0.0957, 0.8797, 0.7148], ["O", 0.3112, 0.6805, 0.962], ["O", 0.536, 0.2051, 0.9227], ["Zr", 0.5069, 0.5248, 0.8993], ["N", 0.0492, 0.9082, 0.764], ["O", 0.1525, 0.8044, 0.9643], ["O", 0.0663, 0.6715, 0.6386], ["Si", 0.1282, 0.0793, 0.8232], ["O", 0.7001, 0.199, 0.8697], ["Si", 0.4041, 0.9724, 0.691], ["O", 0.2779, 0.436, 0.7321], ["O", 0.3956, 0.1294, 0.8577], ["O", 0.288, 0.6834, 0.6526], ["Si", 0.2378, 0.7879, 0.6375], ["O", 0.9957, 0.4493, 0.8542], ["Si", 0.2815, 0.2972, 0.7248], ["O", 0.2304, 0.1463, 0.7971], ["O", 0.6948, 0.3519, 0.9634], ["Si", 0.1452, 0.5788, 0.8449], ["Si", 0.4959, 0.3439, 0.6316], ["Si", 0.8496, 0.7658, 0.8878], ["O", 0.0174, 0.1358, 0.9049], ["O", 0.1554, 0.339, 0.962], ["O", 0.8821, 0.0827, 0.8595], ["O", 0.314, 0.4613, 0.6594], ["O", 0.2057, 0.2433, 0.6949], ["O", 0.7611, 0.8319, 0.8295], ["Si", 0.0114, 0.0744, 0.8746], ["Si", 0.6079, 0.1338, 0.6394], ["O", 0.1919, 0.164, 0.7445], ["Zr", 0.1583, 0.1951, 0.9345], ["O", 0.4058, 0.8949, 0.876], ["O", 0.8371, 0.723, 0.7453], ["O", 0.3437, 0.0535, 0.7634], ["O", 0.4425, 0.3392, 0.7228], ["Si", 0.6195, 0.7046, 0.8437], ["O", 0.8841, 0.0232, 0.6626], ["N", 0.5705, 0.1567, 0.8062], ["O", 0.8174, 0.2113, 0.7776], ["O", 0.804, 0.4208, 0.9144], ["O", 0.3169, 0.1529, 0.9577], ["O", 0.0066, 0.5032, 0.9623], ["O", 0.7251, 0.7487, 0.6654], ["O", 0.3811, 0.8598, 0.714], ["O", 0.4352, 0.9463, 0.9635], ["Si", 0.2685, 0.2996, 0.6651], ["O", 0.213, 0.8039, 0.7902], ["O", 0.0721, 0.4306, 0.7568], ["O", 0.3259, 0.817, 0.609], ["N", 0.8457, 0.7107, 0.6177], ["O", 0.8443, 0.4891, 0.6674], ["O", 0.2462, 0.6464, 0.8717], ["O", 0.2741, 0.411, 0.7871], ["O", 0.9949, 0.9967, 0.9593], ["Si", 0.3174, 0.206, 0.8724], ["O", 0.1565, 0.8891, 0.6183], ["Si", 0.5238, 0.2524, 0.7194], ["Si", 0.6936, 0.6784, 0.6343], ["Si", 0.2935, 0.8204, 0.9482], ["Zr", 0.1911, 0.8112, 0.8885], ["O", 0.6141, 0.7421, 0.6164], ["N", 0.4224, 0.6565, 0.9064], ["Si", 0.1065, 0.7933, 0.8139], ["Zr", 0.9714, 0.6258, 0.9387], ["O", 0.0502, 0.3982, 0.9099], ["O", 0.0705, 0.6617, 0.6911], ["O", 0.8836, 0.3906, 0.6098], ["O", 0.3063, 0.3921, 0.9209], ["O", 0.4024, 0.0999, 0.7064], ["N", 0.7652, 0.2309, 0.6566], ["N", 0.0509, 0.434, 0.6552], ["O", 0.8624, 0.3431, 0.71], ["Si", 0.0985, 0.8186, 0.6855], ["N", 0.5024, 0.5965, 0.8215], ["Si", 0.9377, 0.7149, 0.77], ["O", 0.2305, 0.5585, 0.8215], ["O", 0.9651, 0.7103, 0.8964], ["O", 0.6007, 0.5095, 0.6362]]}, "definitions": "The barrier for holes is the channel's valence edge less the insulator's, and that for electrons is the insulator's conduction edge less the channel's. By our own rule, the glass's valence edge passes over one filled level for every 20 anions, which in oxides usually puts it 0.2 to 0.7 eV under the highest, and with nitrogen can put it further. Its conduction edge passes over up to as many empty levels that are spread over fewer than ten atoms.", "run_times": ["r²SCAN and HSE06 on the channel's crystal (4 atoms): 11 s on 16 vCPUs (Intel Xeon).", "melt, quench and vibrations of the glass with PET-MAD, 6 runs (113 atoms): 1,919 to 2,531 s each on 4 vCPUs (AMD EPYC).", "r²SCAN relaxation of the glass in the DFT code, 6 runs (113 atoms): 293 to 877 s each on 16 vCPUs (Intel Xeon).", "levels of the glass in the DFT code, once with HSE06 and twice with dielectric-dependent PBE0, 6 runs (113 atoms): 265 to 465 s each on 16 vCPUs (Intel Xeon).", "melt and quench of the insulator on the channel with PET-MAD, 10 runs (303 atoms): 1,390 to 2,240 s each on 16 vCPUs (AMD EPYC).", "r²SCAN relaxation of the stack in the DFT code, 10 runs (393 atoms): 470 to 1,534 s each on 16 vCPUs (Intel Xeon)."]}